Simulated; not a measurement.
{"step": "(CH3)2NNH2* → CH3N(CH2)NH2* + H*", "covered_by": "hfac*, 2 in the cell, or 1.3 a nm²", "abbreviations": {"hfac": "hexafluoroacetylacetonate, C5HO2F6"}, "face": "Ru(0001)", "about": "Part of a network of reactions for the thermal atomic layer deposition of Ru on itself. The slab was cut from the crystal at rev-vdW-DF2's lattice (a = 2.711, c = 4.276 Å), and is 6.4 Å thick, with its lowest 50% of atoms held. In rev-vdW-DF2's tests of this slab with Cl, CO and an adatom, a finer k-mesh than the energies' moved an energy of adsorption by up to 0.01 eV (0.5%), a wider cell (where the site was the same) by 0.01 eV (0.6%), and more held layers by 0.07 eV (3.3%), where the percentages are of those energies' mean size.", "method": "Plane-wave PAW DFT in our DFT code. rev-vdW-DF2 made the structures and vibrations, from starts that learned potentials proposed, and r²SCAN+rVV10, optB88-vdW and RPBE are single points on those structures. optB88-vdW is close kin to rev-vdW-DF2, so their agreement shows little. RPBE has no dispersion, so it binds large fragments too weakly, to the slab and to each other. A star marks what is adsorbed. Energies are electronic, with no zero-point energy unless they say so. PET-MAD ran with D3 dispersion. The slab is Ru100, with its lowest 50 atoms held, in a cell of 1.59 nm² by 25 Å, with a dipole correction. Its k-mesh is 2×2 shifted for structures and 3×3 shifted for energies, which are extrapolated from a Gaussian smearing of 0.2 eV. Each energy had a search for lower electronic states. rev-vdW-DF2's also tested for a magnet, and the other methods have spin only where it found one. In a bond or a structure the slab's atoms are marked (s) and the layer's (l), and z is from the slab's highest atom under the layer alone. Atoms count as bonded within 1.22 times the sum of their covalent radii plus 0.1 Å, and hollows of different stacking aren't told apart. Wavenumbers are with the slab held still, so by the reduced mass the stretch of a bond to one of its atoms is too low, by up to about half where that atom is much the lighter. The layer is held still too, so the stretch of a heavy atom's bond to one of its light atoms can be several times too low. The layer's copies are spectators, and whatever the equation names is added to them. Every structure has that same count, which stay whole on the slab but are arranged anew, and its energy is taken against the layer alone, as its own search arranged it, which needn't be the lowest way. What is added can squeeze the spectators into the rest of a small cell, which can cost more than on a wide face at this coverage. Only a metal atom that is added, bare or in a complex, may bond to spectators, and not if one of its ligands is their like. Any other bond to one counts as another species, and so as another step. Whether such a layer would form, or last at a process's temperature, isn't tested here. Each reactant and product is at its lowest found, in a cell of its own with the whole layer.", "the_layer_alone_in_rev-vdW-DF2": {"copies_by_their_bonds": {"C to 1 Ru (×2); C to 2 Ru; O to 2 Ru (×2)": 2}}, "search": "The learned potential PET-MAD began 18 scans and 40 guesses with the bonds half made, tried tops in 64 further arrangements of the spectators, and refined the lowest. DFT tried 2 of its lowest paths, and a lower one may exist. Moves between sites, of the spectators too, are taken to be faster than the step.", "known_errors": ["Against 15 barriers of small molecules on Ru, Rh, Ir and NiAl, derived from measurements (three are those of functionals that match molecular beams, one of them RPBE), the mean absolute error was 0.41 eV (46% of the mean size) in rev-vdW-DF2, 0.50 (55%) in r²SCAN+rVV10, 0.35 (39%) in optB88-vdW and 0.16 (18%) in RPBE. On average rev-vdW-DF2 put the 7 from the gas 0.56 eV (77%) too low, the 5 splittings on the surface 0.29 eV (31%) too low and the 3 recombinations 0.28 eV (22%) too high. In rev-vdW-DF2, 29 differences between them of over 0.2 eV (0.87 on average) were 58% off, and 86% had the right sign. So rev-vdW-DF2 missed our pass mark (0.2 eV and 25%, with differences under 50% off and 85% right in sign). RPBE met it. Trends between faces are barely tested. No measured case had a halogen, a precursor or a large ligand, or was on Mo or a silicide.", "That check is of clean faces. Among spectators only two values were checked, water's binding among O on Ru and CO's barrier to burning among O on Rh (with 0.44 of a layer, against the measured 0.5), and the mean absolute error was 0.18 eV (20% of the mean size) in rev-vdW-DF2, 0.33 (37%) in r²SCAN+rVV10, 0.18 (21%) in optB88-vdW and 0.27 (30%) in RPBE. These are too few for a pass.", "A lower arrangement may exist. A fragment that is no step's reactant has seldom had such a start.", "Of 161 random states and tops on covered faces, a search twice as long from another seed found one lower by over 0.1 eV for 29 (18%), by 1.12 eV at most, and only a higher one for 25. It found one for 1 of the 2 that had none.", "In 14 random cases with no spin in the narrower cells, VASP's r²SCAN+rVV10 gave the saddles' heights over their two ends within 0.008 eV of this program's on average (1.0% of their mean size), and 0.04 eV at worst."], "outcome": "The top is a saddle that was converged on DFT's forces, with a negative curvature along its mode. DFT relaxations from its two sides gave the structures before and after it. Those could stop at 0.05 eV/Å, so either may be a shelf and no true minimum.", "top_above_the_reactants_eV": {"covered": {"rev-vdW-DF2": 0.55, "r²SCAN+rVV10": 0.58, "optB88-vdW": 0.67, "RPBE": 0.69, "range": "0.14 eV, 22% of their mean size (0.12 eV without RPBE)"}, "clean": {"rev-vdW-DF2": 0.55, "r²SCAN+rVV10": 0.54, "optB88-vdW": 0.66, "RPBE": 0.7}}, "top_above_the_free_molecule_eV": {"covered": {"rev-vdW-DF2": -1.93, "r²SCAN+rVV10": -2.14, "optB88-vdW": -1.85, "RPBE": -0.25, "range": "1.89 eV, 123% of their mean size (0.29 eV without RPBE)", "signs": "agree"}, "clean": {"rev-vdW-DF2": -1.26, "r²SCAN+rVV10": -1.52, "optB88-vdW": -1.15, "RPBE": 0.21}}, "rise_of_the_top_from_the_clean_face_eV": {"rev-vdW-DF2": -0.67, "r²SCAN+rVV10": -0.62, "optB88-vdW": -0.7, "RPBE": -0.46, "range": "0.24 eV, 39% of their mean size (0.08 eV without RPBE)", "signs": "agree"}, "rates": {"about": "By transition-state theory, at kT/h over the highest in free energy of the top and the two sides, with no tunnelling, diffusion or count of equivalent paths. Where two fragments meet, a constant is per site, and is to be multiplied by both coverages. The adsorbate's atoms vibrate harmonically on a rigid slab, with imaginary modes and those under 50 cm⁻¹ raised to that, which understates the entropy of what is loosely bound. They leave out the layer's own vibrations and the entropy of its arrangements. The products apart have no energy here, so no rise to them is counted.", "°C": [200, 300, 400], "forward": {"rev-vdW-DF2_zero_point_change_to_the_top_eV": -0.16, "rev-vdW-DF2_prefactor_over_the_top_at_300_°C_per_s": "4.2e+12", "log10_rate_constant_per_s": {"rev-vdW-DF2": [8.4, 9.2, 9.8], "r²SCAN+rVV10": [8.1, 9.0, 9.6], "optB88-vdW": [7.1, 8.1, 8.8], "RPBE": [6.9, 8.0, 8.7], "range": [1.5, 1.2, 1.1], "range_without_RPBE": [1.3, 1.1, 1.0]}}, "from_the_gas": {"about": "Of an ideal gas that is trapped at every collision, and then either leaves or takes this step, on 15 sites a nm². It assumes a free way to where the path begins, which may be a ready hole in the layer, so the real chance may be orders of magnitude lower.", "collisions_per_site_and_s_at_10_Pa": [10000.0, 9500.0, 8700.0], "log10_chance_per_collision_if_the_way_in_is_free": {"rev-vdW-DF2": [0.0, 0.0, 0.0], "r²SCAN+rVV10": [0.0, 0.0, 0.0], "optB88-vdW": [0.0, 0.0, 0.0], "RPBE": [-2.7, -3.2, -3.5], "range": [2.7, 3.2, 3.5], "range_without_RPBE": [0.0, 0.0, 0.0]}}}, "in_rev-vdW-DF2": {"apart": {"(CH3)2NNH2*": "N to 1 Ru (×2)", "H*": "H to 3 Ru"}, "along_the_path": {"before": {"eV_against_the_top_on_the_structures_mesh": -0.55, "parting_C1–H3_Å": 1.11, "bonded": "N to 1 Ru (×2)"}, "top": {"eV_against_the_top_on_the_structures_mesh": 0.0, "parting_C1–H3_Å": 1.43, "bonded": "C to 1 Ru; H to 1 Ru; N to 1 Ru (×2)"}, "after": {"eV_against_the_top_on_the_structures_mesh": -0.54, "parting_C1–H3_Å": 2.19, "bonded": "C to 1 Ru; H to 3 Ru; N to 1 Ru (×2)"}}, "at_the_top": {"bonds_to_the_slab_Å": {"C1–Ru(s)": [2.31], "H3–Ru(s)": [1.72], "N5–Ru(s)": [2.32], "N10–Ru(s)": [2.13]}, "own_bonds_Å": {"C1–N5": 1.48, "N5–C6": 1.48, "N5–N10": 1.46}, "bader_charge_e": 0.17, "bader_charges_e": {"C1": 0.12, "N5": -0.64, "C6": 0.28, "N10": -0.71}, "work_function_eV": {"the_layer_alone": 5.59, "with_it": 4.92}, "wavenumbers_cm-1": "898i 112 136 191 220 273 324 344 382 513 517 608 723 751 800 924 1016 1094 1115 1122 1170 1230 1283 1387 1415 1427 1438 1578 1717 2922 2930 2996 3019 3049 3109 3243", "to_the_nearest_spectators_Å": ["H12–O(l) 1.76", "H11–O(l) 2.26"], "structure_Å": "C1 0.00 0.00 2.15; H2 -0.13 1.01 2.58; H3 1.07 -0.13 1.21; H4 0.68 -0.56 2.80; N5 -1.26 -0.77 2.07; C6 -1.50 -1.65 3.24; H7 -2.46 -2.17 3.10; H8 -0.69 -2.39 3.27; H9 -1.51 -1.06 4.17; N10 -2.34 0.21 1.93; H11 -2.14 1.07 2.49; H12 -3.23 -0.21 2.26; Ru(s) 0.16 0.53 -0.09; Ru(s) -1.24 -1.76 -0.03; Ru(s) -2.56 0.56 -0.16; O(l) -4.81 -0.72 1.66; O(l) -2.63 3.11 1.66"}}, "notes": ["Some of the clean face's values are from a cell of another width."], "doubts": ["The barrier to getting through the layer from the gas has no estimate here, and may be what limits this step."], "run_times": ["a search for a fragment's layers with the learned potential PET-MAD (212 atoms): 6,185 s on 16 vCPUs (AMD EPYC).", "anneals by molecular dynamics, and relaxations with a learned potential, and not DFT (128 atoms): 89 s on one shared H100.", "relaxations with a learned potential, and not DFT (128 atoms): 2 s on one shared H100.", "rev-vdW-DF2 relaxation of a slab in our DFT code, 4 runs (128 atoms): 179 to 399 s each on 16 vCPUs (AMD EPYC, Intel Xeon).", "a run of our DFT code that needed more memory (128 atoms): 363 s on 16 vCPUs (AMD EPYC).", "rev-vdW-DF2 single point on a slab in our DFT code, with a search for lower electronic states (128 atoms): 447 s on 32 vCPUs (AMD EPYC).", "a search for a fragment's poses with the learned potential PET-MAD (112 atoms): 613 s on 16 vCPUs (AMD EPYC).", "a search for a step's saddles with the learned potential PET-MAD, 2 runs (112 to 140 atoms): 1,341 to 1,408 s each on 16 vCPUs (AMD EPYC, Intel Xeon).", "a search for a fragment's poses among spectators with the learned potential PET-MAD (140 atoms): 639 s on 16 vCPUs (Intel Xeon).", "rev-vdW-DF2 search for a saddle and its ends in our DFT code, with the learned potential PET-MAD choosing the steps (140 atoms): 1,371 s on 16 vCPUs (AMD EPYC).", "rev-vdW-DF2 single point on a slab in our DFT code, with a search for lower electronic states, 3 runs (128 to 140 atoms): 69 to 1,091 s each on 16 vCPUs (AMD EPYC).", "r²SCAN+rVV10 single point on a slab in our DFT code, with a search for lower electronic states, 2 runs (128 to 140 atoms): 300 to 574 s each on 16 vCPUs (AMD EPYC, Intel Xeon).", "optB88-vdW single point on a slab in our DFT code, with a search for lower electronic states, 2 runs (128 to 140 atoms): 141 to 429 s each on 16 vCPUs (AMD EPYC, Intel Xeon).", "RPBE single point on a slab in our DFT code, with a search for lower electronic states, 2 runs (128 to 140 atoms): 119 to 177 s each on 16 vCPUs (AMD EPYC, Intel Xeon).", "rev-vdW-DF2 force constants of an adsorbate by finite differences in our DFT code, 2 runs (140 atoms): 1,368 to 2,049 s each on 16 vCPUs (AMD EPYC, Intel Xeon)."]}